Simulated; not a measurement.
{"defect": "Nb in place of Hf", "place": "2.5 Å from the electrode's outer plane at interface 1", "stack": "amorphous HfO₂ between Ru(0001) electrodes", "series": ["Nb in place of the oxide's cation, in a stack of amorphous HfO₂ between Ru(0001) electrodes, by its depth", "Impurities in place of the oxide's cation at interface 1, in a stack of amorphous HfO₂ between Ru(0001) electrodes, by the element", "Nb in place of the oxide's cation at the interface, for amorphous HfO₂ between electrodes, by the electrode"], "model": "The clean cell has 204 atoms and an area of 95 Å², with sides of 9.8 and 9.8 Å. It repeats the electrode and the oxide with no vacuum, so it's a shorted capacitor with two interfaces, whose outer planes of metal are 19.0 Å apart. The electrode is 5 atomic planes of hcp Ru(0001). It has r²SCAN's lattice. The oxide has its exact formula, with no further oxygen for the electrode. So thin a glass lies partly in layers along the electrodes. The learned potential PET-MAD melted the oxide and cooled it over 19 ps to its bulk's density, with springs that kept the electrode whole and the layers from mixing. r²SCAN took the lowest of 2 such stacks, tried 14 local disturbances on it (none of the last round lowered it by over 0.06 eV), and relaxed its atoms and period. It is one model, and a real interface has many structures. A barrier comes from a straight line through the oxide's inner potentials, extended towards the metal, though in a glass they can bend. ", "method": "Plane-wave PAW DFT, with waves that fade out about a cutoff of 510 eV and end at 561, a shifted 2×2×1 k-mesh and 0.2 eV of Gaussian smearing, extrapolated to none. The meta-GGA r²SCAN relaxed all the atoms. The screened hybrid HSE06, the meta-GGA LAK and the GGA PBEsol are single points on its structures. Each functional's last run had a search for lower electronic states, and a free spin unless a note says otherwise. A hybrid gives the oxide the widest gap of these, and is the least suited to the metal. The learned potential PET-MAD relaxed 12 starts at this site. r²SCAN relaxed 3 of the resulting forms. Before r²SCAN's lowest form was chosen, another learned potential relaxed 64 distortions of the best so far, and r²SCAN relaxed 1 of the new forms that it gave. The lattice is the clean stack's. Every formation energy includes r²SCAN's step to a 4×4×1 mesh, which is +0.03 eV. The oxide's band edges are its bulk's in the same functional, lined up by the potential at its inner atoms. A glass's lie in the tails of its bands. The cell is neutral, so any charge on the defect comes from the electrodes, whose Fermi level sets it. Every value is for this cell's 10.5 × 10¹³ defects per cm², with no correction to a lone defect. Inside the oxide that density favours smaller charges, lowers a positive defect's levels and raises a negative one's. No value has vibrations or temperature.", "known_errors": "Against 10 measured barriers for electrons, in stacks with stoichiometric interfaces, HSE06 was 1.34 eV off on average (42% of their size), mostly too low. That failed our check, as it did no better between like cases than predicting no change. Against 8 measured barriers for electrons, in stacks with oxidised interfaces, HSE06 was 0.80 eV off on average (25% of their size), mostly too low. That failed our check, as it did no better between like cases than predicting no change. A defect's shift of the barrier had the measured sign in 9 of 9 cases in HSE06, as a median over sites, though 7 of those medians were under 0.1 eV. No formation energy or size of a shift was checked. Where this model's barriers differ from a real gate's, a defect inside the oxide can take another charge there, and its energy differs by about its charge times that. In r²SCAN, doubling the cell's area (at one k-point) lowered the formation energies of charged defects inside the oxide by 0.07 to 0.21 eV in HfO₂ (four cases, averaging 3.5% of their mean size) and by 0.4 to 0.5 eV in SiO₂ (three, 23%). It moved two in amorphous Al₂O₃ by −0.1 and +0.7 eV, the second of which had rebuilt the small cell's glass, and two at an interface by up to 0.06 eV. A harder search, from other random starts, agreed within 0.02 eV in 22 of 23 sampled cases, and lowered one O vacancy in a glass by 1.4 eV (23%). Both used only PET-MAD. Further starts from another learned potential lowered 5 of 50 cases by over 0.1 eV, by a median of 0.4 eV (19%) and up to 4.8, and the method says whether this case had those. No search annealed, so a lower form can still be missed, above all in a glass.", "notes": ["With a free spin HSE06 makes a false magnet of this electrode (0.26 μB on its average atom), so its values here have no spin."], "conventions": "A formation energy exchanges atoms with bcc Nb and hcp Hf. A solid element has its r²SCAN structure and no spin, and a hybrid's energy for a metal is a doubtful zero. Edges and peaks count from the Fermi level, and the near atoms' places from the defect, with z rising through the oxide from interface 1 to 2. The barrier runs from the Fermi level to the oxide's conduction edge. The bands' shift fades towards a far electrode because the two are shorted. The barrier's shift follows that of the bands back to the nearer interface, and a positive one raises the electrode's effective work function. A peak is one in the density of Kohn–Sham states on the oxide's atoms near the defect, between −5 and +2.8 eV, and isn't a charge transition level. An orbital of both spins that lay wholly on those atoms would count as two states.", "the_site_in_the_clean_stack_in_r²SCAN": [{"atom": "Hf108", "bonds_angstrom": ["O 2.03", "O 2.09", "O 2.13", "O 2.14", "O 2.15", "Ru 3.05", "Ru 3.22", "Ru 3.57"], "bader_charge": 2.55}], "formation_energy_eV": {"HSE06": 2.44, "LAK": 2.19, "r²SCAN": 2.4, "PBEsol": 2.3}, "electron_barrier_of_the_clean_interface_eV": {"HSE06": 2.34, "LAK": 1.93, "r²SCAN": 1.87, "PBEsol": 1.6}, "shift_of_that_barrier_eV": {"HSE06": 0.14, "LAK": 0.14, "r²SCAN": 0.13, "PBEsol": 0.11}, "agreement_of_the_functionals": {"formation_energy": "the same sign in all, with a spread of 0.25 eV, or 11% of its mean size", "shift_of_the_barrier": "the same sign in all, with a spread of 0.03 eV, or 23% of its mean size"}, "relaxed_structure": {"r²SCAN": {"bonds_angstrom": {"Nb205": {"O155": 1.95, "O132": 1.99, "O168": 2.11, "O141": 2.12, "Ru62": 2.64, "Ru61": 2.96}}, "largest_move_of_a_host_atom_angstrom": {"within 5 Å": 0.31, "beyond": 0.09}, "near_atoms_angstrom": {"Nb205": [0.0, 0.0, 0.0], "O155": [-0.45, 1.79, 0.64], "O132": [1.96, 0.11, -0.36], "O168": [-1.75, -0.9, 0.77], "O141": [0.89, -1.68, 0.92], "Ru62": [-0.37, -1.08, -2.38], "O152": [0.0, 0.07, 2.72], "Ru61": [0.43, 1.55, -2.49], "Ru73": [2.23, -0.4, -2.45], "Ru65": [-2.21, 0.86, -2.44], "Hf98": [3.25, -1.16, 0.68], "Hf150": [-1.99, -0.63, 2.87], "O114": [-2.93, 1.94, -0.72], "Hf93": [-0.11, 2.22, 2.85], "Hf157": [0.78, -3.59, 0.2], "O104": [2.72, -0.32, 2.49], "Hf146": [1.25, -1.88, 3.02]}}}, "other_minima_without_the_electronic_search": {"r²SCAN": [{"eV_higher": 0.52, "bonded_to": "four O and two Ru"}]}, "electrons": {"HSE06": {"oxide_edges_nearest_the_defect_in_the_clean_stack_eV": {"valence": -3.21, "conduction": 2.35}, "those_edges_as_the_layer_of_defects_shifts_them_eV": {"valence": -3.15, "conduction": 2.4}, "peaks_that_it_adds_in_that_gap": [{"eV": 2.2, "state": "empty", "states_on_the_near_atoms": 2.7, "mostly_on": ["Nb205"]}], "bader_electrons_gained_by_the_electrode": 0.02, "bader_charges": {"Nb205": 2.35, "O155": -1.3, "O132": -1.22, "O168": -1.38, "O141": -1.36, "Ru62": -0.33, "Ru61": -0.08}, "their_changes_from_the_clean_stack": {"O155": 0.08, "O132": 0.06, "O168": 0.03, "O141": 0.03, "Ru62": -0.02, "Ru61": -0.02}, "shift_of_the_oxide's_bands_eV_by_distance_from_that_interface": {"5 Å": 0.05, "7 Å": 0.09, "10 Å": 0.07, "13 Å": 0.04, "15 Å": 0.03}}, "LAK": {"oxide_edges_nearest_the_defect_in_the_clean_stack_eV": {"valence": -2.65, "conduction": 1.94}, "those_edges_as_the_layer_of_defects_shifts_them_eV": {"valence": -2.59, "conduction": 2.0}, "peaks_that_it_adds_in_that_gap": [{"eV": 1.78, "state": "empty", "states_on_the_near_atoms": 2.8, "mostly_on": ["Nb205"]}], "bader_electrons_gained_by_the_electrode": 0.0, "bader_charges": {"Nb205": 2.33, "O155": -1.29, "O132": -1.23, "O168": -1.38, "O141": -1.36, "Ru62": -0.32, "Ru61": -0.06}, "their_changes_from_the_clean_stack": {"O155": 0.08, "O132": 0.07, "O168": 0.03, "O141": 0.03, "Ru62": -0.01, "Ru61": 0.0}, "spin_on_the_near_atoms_muB": 0.25, "shift_of_the_oxide's_bands_eV_by_distance_from_that_interface": {"5 Å": 0.06, "7 Å": 0.09, "10 Å": 0.08, "13 Å": 0.05, "15 Å": 0.02}}, "r²SCAN": {"oxide_edges_nearest_the_defect_in_the_clean_stack_eV": {"valence": -2.57, "conduction": 1.88}, "those_edges_as_the_layer_of_defects_shifts_them_eV": {"valence": -2.52, "conduction": 1.93}, "peaks_that_it_adds_in_that_gap": [{"eV": 1.72, "state": "empty", "states_on_the_near_atoms": 2.7, "mostly_on": ["Nb205"]}], "bader_electrons_gained_by_the_electrode": 0.0, "bader_charges": {"Nb205": 2.29, "O155": -1.27, "O132": -1.2, "O168": -1.35, "O141": -1.33, "Ru62": -0.31, "Ru61": -0.07}, "their_changes_from_the_clean_stack": {"O155": 0.08, "O132": 0.06, "O168": 0.03, "O141": 0.03, "Ru62": -0.01, "Ru61": -0.01}, "spin_on_the_near_atoms_muB": 0.0, "shift_of_the_oxide's_bands_eV_by_distance_from_that_interface": {"5 Å": 0.05, "7 Å": 0.08, "10 Å": 0.07, "13 Å": 0.04, "15 Å": 0.02}}, "PBEsol": {"oxide_edges_nearest_the_defect_in_the_clean_stack_eV": {"valence": -2.28, "conduction": 1.61}, "those_edges_as_the_layer_of_defects_shifts_them_eV": {"valence": -2.24, "conduction": 1.65}, "peaks_that_it_adds_in_that_gap": [{"eV": 1.53, "state": "empty", "states_on_the_near_atoms": 2.4, "mostly_on": ["Nb205"]}], "bader_electrons_gained_by_the_electrode": 0.01, "bader_charges": {"Nb205": 2.17, "O155": -1.21, "O132": -1.14, "O168": -1.29, "O141": -1.28, "Ru62": -0.29, "Ru61": -0.07}, "their_changes_from_the_clean_stack": {"O155": 0.08, "O132": 0.06, "O168": 0.03, "O141": 0.03, "Ru62": -0.02, "Ru61": -0.01}, "spin_on_the_near_atoms_muB": 0.0, "shift_of_the_oxide's_bands_eV_by_distance_from_that_interface": {"5 Å": 0.04, "7 Å": 0.07, "10 Å": 0.06, "13 Å": 0.04, "15 Å": 0.02}}}, "run_times": ["search of the defect's forms with the learned potential PET-MAD (204 atoms): 158 s on 16 vCPUs (AMD EPYC).", "relaxation with r²SCAN, 5 runs (204 atoms): 102 to 854 s each on 16 vCPUs (AMD EPYC, Intel Xeon, Intel Xeon 6975P-C).", "single point with r²SCAN, 4 runs (204 atoms): 483 to 1,328 s each on 16 vCPUs (AMD EPYC, AMD EPYC 9755, Intel Xeon 6975P-C).", "relaxations with a learned potential, and not DFT (204 atoms): 9 s on one shared H100.", "single point with HSE06, 2 runs (204 atoms): 66 to 1,235 s each on one H200.", "single point with HSE06 (204 atoms): 3,217 s on 32 vCPUs (Intel Xeon).", "single point with LAK, 2 runs (204 atoms): 6,539 to 6,884 s each on 16 vCPUs (AMD EPYC, Intel Xeon 6975P-C).", "single point with PBEsol, 2 runs (204 atoms): 479 to 987 s each on 16 vCPUs (AMD EPYC, AMD EPYC 9755)."]}